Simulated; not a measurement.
{"series": "Wet etching by HF, with no further water molecules: M(OH)₂(H₂O)–PH₂", "what_changes": "the element M", "about": "These values are gathered from the members' own records, and the series may have further members that aren't given here. A pair of members is compared in the methods that have both. The methods disagree on it if two put it in opposite orders, each by more than any stated margin, and it's otherwise too close to tell if one is within that margin. Signs are counted likewise. A percentage is null where the mean size is within the margin. Agreement between methods doesn't show that they're right.", "quantities": [{"quantity": "the free-energy barrier at 25 °C, in kJ/mol, as the largest rise from the separate reactants, their complex or an intermediate", "methods_and_checks": ["Each cluster is a free molecule, whose name gives the bond that breaks after a dash, or as atoms 1 and 2 of its SMILES, and one step's rate isn't a film's etch rate. The functionals' values are def2-TZVPD single points by PySCF 2.15.1, in SMD water unless another continuum is named, on B3LYP-D4's structures, which a learned potential proposed, and with B3LYP-D4's vibrations. Any CCSD(T) is Psi4 1.11's DLPNO, with MP2's correction to the basis limit and ωB97M-V's solvation. The separate reactants are the cluster alone, and the etchant with its waters, each at 1 mol/L but for water, which is pure. Every method's barrier is along the path whose top is the lowest found by ωB97M-V, though it may start from a minimum beside that path, and every method's highest free energy is on that same path, which needn't be the lowest by the other methods. These calculations missed their check against measurements. ωB97M-V's barriers are 13 kJ/mol (17%) off on average for molecules in water, and order 49 of 53 clearly different pairs rightly, but its differences are about as far off as the measured ones are large. Against films' etch rates it's 27 kJ/mol (30%) off for Si, Ge and their compounds, and 44 (54%) too low for metals' oxides. It orders only 24 of 35 clear pairs of films rightly, and wrongly makes nitride faster than silica in dilute HF, and Ge slower than Si in H₂O₂.", "A metal starts with at most four neighbours here, fewer than it has in many solids, and so may react far more easily than its film. Its levels include its uptake of water, which is taken to be fast, so they aren't like for like with a nonmetal's. It can take up only the case's own few waters, which it shares with any second metal, so it may still have too few."], "members": [{"member": "Ga(OH)₂(H₂O)–PH₂", "note": "Binding first.", "ωB97M-V": 81.0, "PBE0-D3(BJ)": 67.9, "r²SCAN-D4": 63.0, "LC-ωPBE-D3(BJ)": 65.8, "CCSD(T)": 82.7, "ωB97M-V in C-PCM": 82.2}, {"member": "In(OH)₂(H₂O)–PH₂", "note": "Binding first.", "ωB97M-V": 110.3, "PBE0-D3(BJ)": 91.9, "r²SCAN-D4": 95.0, "LC-ωPBE-D3(BJ)": 91.2, "CCSD(T)": 111.9, "ωB97M-V in C-PCM": 121.6}], "agreement": {"margin": 4.0, "all methods": {"on_each_member's_sign": {"agree": 2, "disagree": 0}, "on_each_pair's_order": {"agree": 1, "disagree": 0}}, "PBE0-D3(BJ) against ωB97M-V": {"on_each_member's_sign": {"agree": 2, "disagree": 0}, "on_each_pair's_order": {"agree": 1, "disagree": 0}, "mean_difference": -15.7, "mean_absolute_difference_as_percent_of_the_mean_size": 16.5, "mean_absolute_difference_in_changes_between_members_as_percent_of_their_mean_size": 18.1}, "r²SCAN-D4 against ωB97M-V": {"on_each_member's_sign": {"agree": 2, "disagree": 0}, "on_each_pair's_order": {"agree": 1, "disagree": 0}, "mean_difference": -16.6, "mean_absolute_difference_as_percent_of_the_mean_size": 17.4, "mean_absolute_difference_in_changes_between_members_as_percent_of_their_mean_size": 9.2}, "LC-ωPBE-D3(BJ) against ωB97M-V": {"on_each_member's_sign": {"agree": 2, "disagree": 0}, "on_each_pair's_order": {"agree": 1, "disagree": 0}, "mean_difference": -17.1, "mean_absolute_difference_as_percent_of_the_mean_size": 17.9, "mean_absolute_difference_in_changes_between_members_as_percent_of_their_mean_size": 13.3}, "CCSD(T) against ωB97M-V": {"on_each_member's_sign": {"agree": 2, "disagree": 0}, "on_each_pair's_order": {"agree": 1, "disagree": 0}, "mean_difference": 1.65, "mean_absolute_difference_as_percent_of_the_mean_size": 1.7, "mean_absolute_difference_in_changes_between_members_as_percent_of_their_mean_size": 0.3}, "ωB97M-V in C-PCM against ωB97M-V": {"on_each_member's_sign": {"agree": 2, "disagree": 0}, "on_each_pair's_order": {"agree": 1, "disagree": 0}, "mean_difference": 6.25, "mean_absolute_difference_as_percent_of_the_mean_size": 6.5, "mean_absolute_difference_in_changes_between_members_as_percent_of_their_mean_size": 34.5}}}, {"quantity": "the path's highest free energy above the separate reactants at 25 °C, in kJ/mol", "methods_and_checks": ["Each cluster is a free molecule, whose name gives the bond that breaks after a dash, or as atoms 1 and 2 of its SMILES, and one step's rate isn't a film's etch rate. The functionals' values are def2-TZVPD single points by PySCF 2.15.1, in SMD water unless another continuum is named, on B3LYP-D4's structures, which a learned potential proposed, and with B3LYP-D4's vibrations. Any CCSD(T) is Psi4 1.11's DLPNO, with MP2's correction to the basis limit and ωB97M-V's solvation. The separate reactants are the cluster alone, and the etchant with its waters, each at 1 mol/L but for water, which is pure. Every method's barrier is along the path whose top is the lowest found by ωB97M-V, though it may start from a minimum beside that path, and every method's highest free energy is on that same path, which needn't be the lowest by the other methods. These calculations missed their check against measurements. ωB97M-V's barriers are 13 kJ/mol (17%) off on average for molecules in water, and order 49 of 53 clearly different pairs rightly, but its differences are about as far off as the measured ones are large. Against films' etch rates it's 27 kJ/mol (30%) off for Si, Ge and their compounds, and 44 (54%) too low for metals' oxides. It orders only 24 of 35 clear pairs of films rightly, and wrongly makes nitride faster than silica in dilute HF, and Ge slower than Si in H₂O₂.", "A metal starts with at most four neighbours here, fewer than it has in many solids, and so may react far more easily than its film. Its levels include its uptake of water, which is taken to be fast, so they aren't like for like with a nonmetal's. It can take up only the case's own few waters, which it shares with any second metal, so it may still have too few."], "members": [{"member": "Ga(OH)₂(H₂O)–PH₂", "ωB97M-V": 41.9, "PBE0-D3(BJ)": 25.5, "r²SCAN-D4": 16.4, "LC-ωPBE-D3(BJ)": 27.9, "CCSD(T)": 50.9, "ωB97M-V in C-PCM": 37.5}, {"member": "In(OH)₂(H₂O)–PH₂", "ωB97M-V": 60.7, "PBE0-D3(BJ)": 47.3, "r²SCAN-D4": 41.4, "LC-ωPBE-D3(BJ)": 42.7, "CCSD(T)": 69.0, "ωB97M-V in C-PCM": 65.8}], "agreement": {"margin": 4.0, "all methods": {"on_each_member's_sign": {"agree": 2, "disagree": 0}, "on_each_pair's_order": {"agree": 1, "disagree": 0}}, "PBE0-D3(BJ) against ωB97M-V": {"on_each_member's_sign": {"agree": 2, "disagree": 0}, "on_each_pair's_order": {"agree": 1, "disagree": 0}, "mean_difference": -14.9, "mean_absolute_difference_as_percent_of_the_mean_size": 29.0, "mean_absolute_difference_in_changes_between_members_as_percent_of_their_mean_size": 16.0}, "r²SCAN-D4 against ωB97M-V": {"on_each_member's_sign": {"agree": 2, "disagree": 0}, "on_each_pair's_order": {"agree": 1, "disagree": 0}, "mean_difference": -22.4, "mean_absolute_difference_as_percent_of_the_mean_size": 43.7, "mean_absolute_difference_in_changes_between_members_as_percent_of_their_mean_size": 33.0}, "LC-ωPBE-D3(BJ) against ωB97M-V": {"on_each_member's_sign": {"agree": 2, "disagree": 0}, "on_each_pair's_order": {"agree": 1, "disagree": 0}, "mean_difference": -16.0, "mean_absolute_difference_as_percent_of_the_mean_size": 31.2, "mean_absolute_difference_in_changes_between_members_as_percent_of_their_mean_size": 21.3}, "CCSD(T) against ωB97M-V": {"on_each_member's_sign": {"agree": 2, "disagree": 0}, "on_each_pair's_order": {"agree": 1, "disagree": 0}, "mean_difference": 8.65, "mean_absolute_difference_as_percent_of_the_mean_size": 16.9, "mean_absolute_difference_in_changes_between_members_as_percent_of_their_mean_size": 3.7}, "ωB97M-V in C-PCM against ωB97M-V": {"on_each_member's_sign": {"agree": 2, "disagree": 0}, "on_each_pair's_order": {"agree": 1, "disagree": 0}, "mean_difference": 0.35, "mean_absolute_difference_as_percent_of_the_mean_size": 9.3, "mean_absolute_difference_in_changes_between_members_as_percent_of_their_mean_size": 50.5}}}, {"quantity": "the free energy of the whole reaction with the neutral reagent, between separate molecules with no explicit water at 25 °C, in kJ/mol", "methods_and_checks": ["Each cluster is a free molecule, whose name gives the bond that breaks after a dash, or as atoms 1 and 2 of its SMILES, and one step's rate isn't a film's etch rate. The functionals' values are def2-TZVPD single points by PySCF 2.15.1, in SMD water unless another continuum is named, on B3LYP-D4's structures, which a learned potential proposed, and with B3LYP-D4's vibrations. Any CCSD(T) is Psi4 1.11's DLPNO, with MP2's correction to the basis limit and ωB97M-V's solvation. The separate reactants are the cluster alone, and the etchant with its waters, each at 1 mol/L but for water, which is pure.", "Against eight measured equilibria, ωB97M-V's net reactions are 28 kJ/mol (109%) too favourable for the four in which HF replaces a borate's OH, and 6 (47%) off on average for the rest.", "Against the NBS tables (Wagman et al., J. Phys. Chem. Ref. Data 11, Suppl. 2, 1982), ωB97M-V in SMD hydrates a lone HF 14 kJ/mol (43%) too weakly, and a water 4 kJ/mol (16%) too strongly, which by itself makes the side with HF too high."], "members": [{"member": "Ga(OH)₂(H₂O)–PH₂", "ωB97M-V": -60.4, "PBE0-D3(BJ)": -49.2, "r²SCAN-D4": -60.1, "LC-ωPBE-D3(BJ)": -59.2, "CCSD(T)": -55.8, "ωB97M-V in C-PCM": -59.9}, {"member": "In(OH)₂(H₂O)–PH₂", "ωB97M-V": -19.4, "PBE0-D3(BJ)": -7.4, "r²SCAN-D4": -18.3, "LC-ωPBE-D3(BJ)": -23.5, "CCSD(T)": -17.1, "ωB97M-V in C-PCM": -15.3}], "agreement": {"margin": 4.0, "all methods": {"on_each_member's_sign": {"agree": 2, "disagree": 0}, "on_each_pair's_order": {"agree": 1, "disagree": 0}}, "PBE0-D3(BJ) against ωB97M-V": {"on_each_member's_sign": {"agree": 2, "disagree": 0}, "on_each_pair's_order": {"agree": 1, "disagree": 0}, "mean_difference": 11.6, "mean_absolute_difference_as_percent_of_the_mean_size": 29.1, "mean_absolute_difference_in_changes_between_members_as_percent_of_their_mean_size": 2.0}, "r²SCAN-D4 against ωB97M-V": {"on_each_member's_sign": {"agree": 2, "disagree": 0}, "on_each_pair's_order": {"agree": 1, "disagree": 0}, "mean_difference": 0.7, "mean_absolute_difference_as_percent_of_the_mean_size": 1.8, "mean_absolute_difference_in_changes_between_members_as_percent_of_their_mean_size": 2.0}, "LC-ωPBE-D3(BJ) against ωB97M-V": {"on_each_member's_sign": {"agree": 2, "disagree": 0}, "on_each_pair's_order": {"agree": 1, "disagree": 0}, "mean_difference": -1.45, "mean_absolute_difference_as_percent_of_the_mean_size": 6.6, "mean_absolute_difference_in_changes_between_members_as_percent_of_their_mean_size": 12.9}, "CCSD(T) against ωB97M-V": {"on_each_member's_sign": {"agree": 2, "disagree": 0}, "on_each_pair's_order": {"agree": 1, "disagree": 0}, "mean_difference": 3.45, "mean_absolute_difference_as_percent_of_the_mean_size": 8.6, "mean_absolute_difference_in_changes_between_members_as_percent_of_their_mean_size": 5.6}, "ωB97M-V in C-PCM against ωB97M-V": {"on_each_member's_sign": {"agree": 2, "disagree": 0}, "on_each_pair's_order": {"agree": 1, "disagree": 0}, "mean_difference": 2.3, "mean_absolute_difference_as_percent_of_the_mean_size": 5.8, "mean_absolute_difference_in_changes_between_members_as_percent_of_their_mean_size": 8.8}}}]}